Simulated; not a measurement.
{"material": "amorphous Ti₀.₇Mg₀.₃O₁.₇ on In₂AsP", "family": "amorphous insulators on silicon, germanium and other cubic channels", "design": {"channel": "In2AsP", "host": "Ti", "guest": "Mg", "share": 0.3, "nitrogen": 0}, "what": "one cell of amorphous Ti₀.₇Mg₀.₃O₁.₇", "formula": "Mg12Ti28O68", "method": "Quenched from the melt with the learned potential PET-MAD, which also gave the vibrations, and relaxed with its cell in r²SCAN (our DFT code). The gap with vibrations is from one snapshot, so its difference from the gap at rest is noisy. A gap is at Γ. It passes over one filled level for every 20 anions, and up to as many empty ones that are spread over fewer than ten atoms. The number of empty levels that are passed over is 0 in r²SCAN, 0 in HSE06, and in dielectric-dependent PBE0 0 at rest and 2 in the snapshot. So those four gaps may not all end on the same level. With no empty level passed over in each, and the same filled ones, the gaps would be 3.43, 4.64, 5.32 and 5.00 eV. Our DFT code is version 0.2.0, and VASP is version 6.6.1, in our patched build r10. PET-MAD gives forces in two ways, as the gradient of its energy and by a quicker direct prediction, which needn't agree with it. This cell was quenched with the gradient, and the glasses in the method's own check against measurements with the direct forces. The optical permittivity is from r²SCAN in VASP.", "check_against_measurements": {"summary": "This method failed its check, against internal photoemission from one group on 12 channels and photoemission from seven groups on silicon. Between channels, a change in the insulator's conduction edge over the channel's valence edge was 0.68 eV off (root mean square), where 0.5 was allowed and predicting no change gives 0.70. A change of insulator was 0.69 eV off for electrons, against 0.64, and 0.87 for holes, against 0.92. Without silica, both were about twice as far off as predicting no change. Against internal photoemission, the conduction edges of insulators other than silica lay 0.5 eV too low on silicon, on average, and 0.5 eV too high on germanium. Barriers for holes were 0.7 eV too high on average, and Al₂O₃'s and HfO₂'s on silicon 0.9 to 2.3 eV too high. Nine of the alloy channels weren't compared, SiGe among them. The channel's gap, which the barrier for electrons subtracts, is unchecked, as are the density, the permittivity and the bonds.", "properties": {}}, "caveats": ["By our own rule, a cell is partly crystallised if its cations' strongest Bragg peak is over half a perfect crystal's. Glassy ones have 0.15 to 0.4 of it, and some lie between.", "The hybrid's gaps of these glasses can miss those of real films by about 2 eV either way. Silica's is 9.9 eV against a measured 8.9 (Afanas'ev and Stesmans, 2000)."], "quench_ps": 14.4, "partly_crystallised": false, "density_g_cm3": 3.35, "optical_permittivity_zz": 4.144, "gap_ev": {"r2scan": 3.43, "hse06": 4.637, "dielectric_dependent_pbe0": 5.324, "dielectric_dependent_pbe0_with_vibrations": 5.289}, "cations": {"Mg": {"anions_around": 5.333, "median_bond_angstrom": 2.088}, "Ti": {"anions_around": 5.214, "median_bond_angstrom": 1.902}}, "largest_force_left_ev_angstrom": 0.047, "structure_from_learned_potential": {"lattice_angstrom": [[11.125, 0.0, 0.0], [0.0, 11.125, 0.0], [0.0, 0.0, 11.125]], "sites_fractional": [["O", 0.4993, 0.9025, 0.5527], ["O", 0.3476, 0.4486, 0.6166], ["O", 0.1147, 0.1952, 0.5035], ["O", 0.7925, 0.2398, 0.8532], ["O", 0.635, 0.851, 0.8005], ["O", 0.5133, 0.6723, 0.9389], ["Ti", 0.593, 0.9613, 0.6751], ["Ti", 0.9093, 0.411, 0.2241], ["Ti", 0.0874, 0.7597, 0.9951], ["O", 0.3442, 0.0866, 0.1287], ["Ti", 0.6975, 0.8241, 0.261], ["O", 0.0221, 0.1634, 0.9639], ["O", 0.0142, 0.8375, 0.6033], ["Ti", 0.6409, 0.3749, 0.1518], ["Ti", 0.0443, 0.4905, 0.5906], ["O", 0.3122, 0.5561, 0.8295], ["Mg", 0.4496, 0.8813, 0.3779], ["Ti", 0.3344, 0.873, 0.6058], ["O", 0.5201, 0.4179, 0.7736], ["O", 0.9961, 0.5859, 0.7262], ["Mg", 0.1504, 0.4419, 0.034], ["Mg", 0.9987, 0.9127, 0.2052], ["Ti", 0.7424, 0.0754, 0.8754], ["O", 0.996, 0.3724, 0.915], ["O", 0.0852, 0.6009, 0.9777], ["O", 0.2332, 0.3413, 0.8999], ["Ti", 0.8614, 0.8821, 0.5281], ["O", 0.0341, 0.8111, 0.8501], ["O", 0.6215, 0.3348, 0.5398], ["O", 0.246, 0.7883, 0.7154], ["Mg", 0.2184, 0.758, 0.3446], ["O", 0.3317, 0.7618, 0.4815], ["O", 0.8221, 0.2933, 0.1439], ["O", 0.4444, 0.0544, 0.3437], ["Ti", 0.8873, 0.2528, 0.9868], ["O", 0.3133, 0.243, 0.708], ["Mg", 0.6171, 0.5832, 0.336], ["O", 0.3174, 0.5202, 0.0756], ["O", 0.8094, 0.7405, 0.6365], ["Mg", 0.1187, 0.2991, 0.33], ["O", 0.9161, 0.0564, 0.245], ["O", 0.7973, 0.6539, 0.9136], ["O", 0.1818, 0.1145, 0.3098], ["Ti", 0.1152, 0.0185, 0.4335], ["Ti", 0.7827, 0.5814, 0.6145], ["Mg", 0.8185, 0.7996, 0.8064], ["Mg", 0.288, 0.5694, 0.4836], ["O", 0.3429, 0.2431, 0.4542], ["O", 0.9564, 0.0357, 0.5068], ["O", 0.6175, 0.0127, 0.9669], ["Ti", 0.7768, 0.1091, 0.207], ["O", 0.0799, 0.3448, 0.6804], ["Ti", 0.4963, 0.0991, 0.0526], ["Ti", 0.3598, 0.4056, 0.7808], ["O", 0.2061, 0.0796, 0.8628], ["O", 0.1382, 0.626, 0.5621], ["O", 0.2368, 0.9839, 0.5358], ["O", 0.7529, 0.6617, 0.2345], ["O", 0.0917, 0.8797, 0.3509], ["O", 0.9493, 0.7731, 0.1039], ["O", 0.7347, 0.9574, 0.5885], ["O", 0.1611, 0.4205, 0.4708], ["Ti", 0.3435, 0.1588, 0.2981], ["Mg", 0.0353, 0.0034, 0.8723], ["O", 0.5276, 0.488, 0.2008], ["O", 0.5755, 0.2187, 0.1374], ["O", 0.8551, 0.9691, 0.839], ["O", 0.4408, 0.9128, 0.0233], ["O", 0.0215, 0.1287, 0.7391], ["Ti", 0.0924, 0.7333, 0.6897], ["O", 0.7479, 0.4856, 0.7392], ["Mg", 0.9358, 0.5361, 0.8863], ["Ti", 0.1044, 0.2577, 0.841], ["O", 0.672, 0.9832, 0.2196], ["O", 0.2601, 0.5916, 0.3056], ["Ti", 0.289, 0.923, 0.1037], ["O", 0.0624, 0.382, 0.1802], ["O", 0.7283, 0.1867, 0.3542], ["O", 0.5676, 0.7645, 0.3269], ["O", 0.6868, 0.7995, 0.0731], ["Ti", 0.7735, 0.3121, 0.4311], ["O", 0.4447, 0.1765, 0.9226], ["O", 0.415, 0.9775, 0.7392], ["Ti", 0.2427, 0.2984, 0.5575], ["O", 0.6342, 0.1114, 0.7383], ["Ti", 0.3535, 0.6338, 0.9637], ["O", 0.1221, 0.9227, 0.0738], ["O", 0.8878, 0.5236, 0.099], ["O", 0.9344, 0.3239, 0.3687], ["O", 0.6692, 0.4314, 0.0111], ["O", 0.8223, 0.8421, 0.3775], ["Ti", 0.9764, 0.18, 0.5972], ["Ti", 0.8198, 0.6712, 0.0841], ["Ti", 0.3618, 0.482, 0.2398], ["Mg", 0.6964, 0.2937, 0.7082], ["O", 0.6373, 0.5773, 0.5297], ["Mg", 0.6395, 0.5373, 0.876], ["O", 0.896, 0.5059, 0.5195], ["O", 0.3202, 0.8573, 0.2416], ["O", 0.8342, 0.26, 0.5888], ["O", 0.306, 0.3316, 0.2459], ["O", 0.7322, 0.4299, 0.3056], ["Ti", 0.5765, 0.8389, 0.961], ["Ti", 0.5209, 0.4569, 0.5553], ["O", 0.2621, 0.7655, 0.0044], ["Ti", 0.3485, 0.1103, 0.8057], ["O", 0.4506, 0.4968, 0.4153], ["O", 0.808, 0.1067, 0.0326]]}, "structure_after_r2scan": {"lattice_angstrom": [[11.005, -0.182, -0.354], [-0.182, 11.162, 0.185], [-0.354, 0.185, 10.992]], "sites_fractional": [["O", 0.5003, 0.8919, 0.5521], ["O", 0.3423, 0.4472, 0.6091], ["O", 0.1131, 0.1965, 0.49], ["O", 0.8116, 0.2301, 0.8876], ["O", 0.6466, 0.8732, 0.8143], ["O", 0.5105, 0.6924, 0.937], ["Ti", 0.5985, 0.9677, 0.6718], ["Ti", 0.876, 0.3939, 0.2214], ["Ti", 0.0799, 0.7489, 0.991], ["O", 0.3363, 0.0881, 0.1148], ["Ti", 0.6959, 0.8171, 0.2673], ["O", 0.0641, 0.1674, 0.9661], ["O", 0.0203, 0.8165, 0.5839], ["Ti", 0.6112, 0.37, 0.1578], ["Ti", 0.0393, 0.4804, 0.5652], ["O", 0.3107, 0.5585, 0.8157], ["Mg", 0.443, 0.8715, 0.3719], ["Ti", 0.3296, 0.8765, 0.5957], ["O", 0.5213, 0.4406, 0.7592], ["O", 0.9829, 0.5748, 0.711], ["Mg", 0.1583, 0.4292, 0.0458], ["Mg", 0.9882, 0.9477, 0.1676], ["Ti", 0.7571, 0.0718, 0.889], ["O", 0.0001, 0.3728, 0.9106], ["O", 0.0783, 0.5899, 0.9877], ["O", 0.2423, 0.3479, 0.8997], ["Ti", 0.8603, 0.8756, 0.5419], ["O", 0.0227, 0.7874, 0.8378], ["O", 0.6312, 0.341, 0.5499], ["O", 0.2508, 0.786, 0.7104], ["Mg", 0.2041, 0.7677, 0.321], ["O", 0.3177, 0.7681, 0.4684], ["O", 0.7829, 0.2727, 0.1459], ["O", 0.4297, 0.0471, 0.3465], ["Ti", 0.9312, 0.2324, 0.0225], ["O", 0.3036, 0.2433, 0.7049], ["Mg", 0.6104, 0.5797, 0.3434], ["O", 0.32, 0.5403, 0.0691], ["O", 0.8094, 0.7421, 0.6556], ["Mg", 0.1105, 0.2915, 0.3122], ["O", 0.9414, 0.0695, 0.2929], ["O", 0.7895, 0.6534, 0.9222], ["O", 0.1851, 0.1214, 0.2957], ["Ti", 0.1005, 0.021, 0.409], ["Ti", 0.8028, 0.5792, 0.6352], ["Mg", 0.8259, 0.8052, 0.822], ["Mg", 0.2872, 0.5801, 0.4771], ["O", 0.3468, 0.259, 0.4324], ["O", 0.9611, 0.0249, 0.5245], ["O", 0.6363, 0.0316, 0.9951], ["Ti", 0.794, 0.1095, 0.2381], ["O", 0.0825, 0.3507, 0.6676], ["Ti", 0.4937, 0.1033, 0.0507], ["Ti", 0.3579, 0.4107, 0.7752], ["O", 0.2416, 0.025, 0.8769], ["O", 0.1391, 0.6139, 0.5626], ["O", 0.226, 0.9832, 0.5237], ["O", 0.7484, 0.6579, 0.2433], ["O", 0.0827, 0.8882, 0.3226], ["O", 0.9504, 0.7718, 0.1043], ["O", 0.7366, 0.9606, 0.5932], ["O", 0.1574, 0.4216, 0.4531], ["Ti", 0.3505, 0.1606, 0.2819], ["Mg", 0.0585, 0.0069, 0.8814], ["O", 0.514, 0.485, 0.2113], ["O", 0.5229, 0.2227, 0.1662], ["O", 0.8749, 0.9727, 0.8556], ["O", 0.4458, 0.9255, 0.0166], ["O", 0.0523, 0.1325, 0.7435], ["Ti", 0.0944, 0.7204, 0.6861], ["O", 0.7661, 0.476, 0.7621], ["Mg", 0.9248, 0.5291, 0.8818], ["Ti", 0.1019, 0.2803, 0.8346], ["O", 0.688, 0.9837, 0.2377], ["O", 0.2465, 0.602, 0.2944], ["Ti", 0.2818, 0.9298, 0.0751], ["O", 0.0162, 0.3281, 0.1495], ["O", 0.7367, 0.1858, 0.3751], ["O", 0.5598, 0.759, 0.3221], ["O", 0.695, 0.8074, 0.0815], ["Ti", 0.773, 0.3187, 0.4493], ["O", 0.4548, 0.1812, 0.9115], ["O", 0.4244, 0.9912, 0.7199], ["Ti", 0.249, 0.3012, 0.54], ["O", 0.6558, 0.1152, 0.7465], ["Ti", 0.3493, 0.6464, 0.9482], ["O", 0.1105, 0.9246, 0.0483], ["O", 0.8812, 0.5211, 0.1139], ["O", 0.9357, 0.3396, 0.3727], ["O", 0.6304, 0.4292, 0.0143], ["O", 0.8164, 0.8297, 0.3946], ["Ti", 0.9891, 0.1703, 0.5959], ["Ti", 0.8178, 0.6707, 0.0943], ["Ti", 0.3464, 0.4943, 0.2389], ["Mg", 0.7257, 0.29, 0.7245], ["O", 0.6433, 0.5792, 0.5491], ["Mg", 0.6395, 0.5396, 0.876], ["O", 0.8735, 0.4996, 0.5143], ["O", 0.3137, 0.8592, 0.2176], ["O", 0.8493, 0.2562, 0.6003], ["O", 0.2592, 0.3578, 0.2142], ["O", 0.7222, 0.4213, 0.3046], ["Ti", 0.5803, 0.8519, 0.9666], ["Ti", 0.5271, 0.461, 0.5683], ["O", 0.2528, 0.7709, 0.9832], ["Ti", 0.3503, 0.1045, 0.7985], ["O", 0.4481, 0.5113, 0.422], ["O", 0.8698, 0.0799, 0.0709]]}, "run_times": ["r²SCAN and HSE06 on the channel's crystal in our DFT code (8 atoms): 118 s on 16 vCPUs (AMD EPYC).", "melt and quench of the insulator on the channel with PET-MAD, 10 runs (254 atoms): 602 to 1,450 s each on 16 vCPUs (AMD EPYC, Intel Xeon).", "r²SCAN relaxation of the stack in our DFT code, 10 runs (254 atoms): 423 to 854 s each on 16 vCPUs (AMD EPYC, Intel Xeon).", "melt, quench and vibrations of the glass with PET-MAD, on its energy's gradient, 6 runs (108 atoms): 3,245 to 3,509 s each on 4 vCPUs (AMD EPYC).", "r²SCAN relaxation of the glass in our DFT code, 6 runs (108 atoms): 197 to 455 s each on 16 vCPUs (AMD EPYC).", "levels of the glass in our DFT code, once with HSE06 and twice with dielectric-dependent PBE0, 6 runs (108 atoms): 265 to 633 s each on 16 vCPUs (AMD EPYC, Intel Xeon)."]}